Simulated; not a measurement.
{"formula": "In3CrF6", "space_group": "R-3", "property": "Bader charges", "method": {"name": "r²SCAN+U (U = 1 eV on Cr), with Bader's analysis of the density", "program": "our DFT code", "known_error": "In our tests on over 100 crystals, our DFT code's and VASP's mean charges of an element differed by 0.01 e in the median, and by about 0.3 e at most, in perchlorates, where our DFT code's match a calculation with all the electrons."}, "notes": ["A Bader charge is not an oxidation state: in a salt it's usually smaller, and in an alloy it also counts how the atoms share the space.", "Our own script averages the atoms' charges, and gives any maximum of the density on a bond between two like atoms of a non-metal or metalloid to those atoms.", "The remaining notes are on the crystal's structure and ground state.", "In our tests on five chlorides and bromides, the gap in r²SCAN with a U was up to 1.5 eV too narrow. We have tested no fluoride, whose gap may be several eV too narrow.", "r²SCAN+U can choose the wrong magnetic order, or give one to a crystal that really has none."], "caution": "The crystal's structure or ground state is in some doubt; see the notes after the results.", "structure": {"cell": {"a": 8.914, "c": 14.353}, "sites": [["In", "18f", 0.0294, 0.2395, 0.2502], ["Cr", "3a", 0, 0, 0], ["Cr", "3b", 0, 0, 0.5], ["F", "18f", 0.0898, 0.2071, 0.5738], ["F", "18f", 0.0991, 0.8951, 0.9223]], "relaxed_in": "r²SCAN+U (U = 1 eV on Cr)", "starting_structure": "a calculated one from the Alexandria database"}, "values": {"mean_charges_e": {"In": 0.89, "Cr": 2.04, "F": -0.79}, "mean_basin_volumes_Å3": {"In": 24.7, "Cr": 7.5, "F": 13.8}}, "ground_state": {"method": "r²SCAN+U", "program": "our DFT code", "energy_above_hull_meV_per_atom": 20, "magnetic_order": "ferromagnetic", "kind_of_order_is_decided_in_this_method": false}, "notes_on_the_results": {"notes": ["The remaining notes are on the crystal's structure and ground state.", "The magnetic order is undecided, since the lowest states are too close to rank with confidence.", "The gap depends on the order: in r²SCAN+U and on the same k-points, another state, with opposed spins and no net moment, has a gap that is 0.18 eV wider."]}, "run_times": {"this_property": ["Our DFT code, r²SCAN+U single point with Bader charges (20 atoms, 6×6×6 k-mesh, spin-polarised): 37 s on 16 vCPUs (AMD EPYC)."]}}